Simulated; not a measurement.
{"formula": "Mg5Ga4Ge", "space_group": "P4/mmm", "property": "electric field gradients and quadrupole couplings", "method": {"name": "r²SCAN", "program": "our DFT code", "known_error": "In our tests on 74 crystals, 83 quadrupole couplings of various elements lay typically 10% from the measured ones, and within 25% four times in five, though small ones can be far off."}, "notes": ["The gradients are for atoms at rest. Vzz is the tensor's principal value of largest size. A coupling is the size of eQVzz/h, for the isotope's tabulated quadrupole moment Q (Stone, IAEA, INDC(NDS)-0833, 2021). A site's number counts its element's sites in the structure's order."], "caution": "Some of these results are doubtful; see the notes after them.", "values": {"sites": {"Mg1": {"Vzz_1e21_V_per_m2": 0.09, "asymmetry": 0.0, "isotope": "25Mg", "quadrupole_coupling_size_MHz": 0.445, "highest_NQR_line_MHz": 0.133}, "Mg2": {"Vzz_1e21_V_per_m2": 0.1, "asymmetry": 0.0, "isotope": "25Mg", "quadrupole_coupling_size_MHz": 0.46, "highest_NQR_line_MHz": 0.138}, "Mg3": {"Vzz_1e21_V_per_m2": 0.01}, "Ga1": {"Vzz_1e21_V_per_m2": -3.05, "asymmetry": 0.0, "Vzz_axis": "along c", "isotope": "69Ga", "quadrupole_coupling_size_MHz": 12.6, "highest_NQR_line_MHz": 6.3}, "Ga2": {"Vzz_1e21_V_per_m2": -3.4, "asymmetry": 0.0, "Vzz_axis": "along c", "isotope": "69Ga", "quadrupole_coupling_size_MHz": 14.1, "highest_NQR_line_MHz": 7.03}, "Ge": {"Vzz_1e21_V_per_m2": -8.18, "asymmetry": 0.0, "isotope": "73Ge", "quadrupole_coupling_size_MHz": 38.8, "highest_NQR_line_MHz": 6.46}}}, "structure": {"cell": {"a": 3.056, "c": 19.834}, "sites": [["Mg", "1a", 0, 0, 0], ["Mg", "2g", 0, 0, 0.2006], ["Mg", "2g", 0, 0, 0.4007], ["Ga", "2h", 0.5, 0.5, 0.1002], ["Ga", "2h", 0.5, 0.5, 0.3007], ["Ge", "1d", 0.5, 0.5, 0.5]], "relaxed_in": "r²SCAN", "starting_structure": "a calculated one from the Alexandria database"}, "ground_state": {"method": "r²SCAN", "program": "our DFT code", "energy_above_hull_meV_per_atom": 111, "magnetic_order": "none"}, "repeats": [{"of": "a calculation of field gradients", "report": ["Electric field gradients at Ga, by VASP in r²SCAN, for the crystal at rest. Vzz is the tensor's principal value of largest size, in 10²¹ V/m², and η its asymmetry. C_Q is the size of eQVzz/h, for ⁶⁹Ga, which has spin 3/2 and Q = +171 mb. Every atom is held where it was in our DFT code's calculation of the field gradients.", "Ga1: Vzz = −2.98 along c and η = 0, so ⁶⁹Ga has C_Q = 12.3 MHz and its NQR line at 6.16 MHz.", "Ga2: Vzz = −3.32 along c and η = 0, so ⁶⁹Ga has C_Q = 13.7 MHz and its NQR line at 6.87 MHz.", "Of these sites Ga2 counts, since its gradient is the largest.", "Vzz at other sites: Mg1 +0.12, Mg2 +0.12, Mg3 +0.02, Ge −7.73.", "In our tests in r²SCAN, gradients of over 10²¹ V/m² differed between the two codes by 2.5% in the median, and by 14% or more at one site in ten.", "The number of sites follows from the structure, which the repeat holds, so it isn't checked."]}], "notes_on_the_results": {"notes": ["By Löwdin's projections, Ga1's p orbital along the axis of Vzz holds 1.11 electrons, and the two across it 0.85 each on average; Ga2's p orbital along the axis of Vzz holds 1.13 electrons, and the two across it 0.85 each on average. These counts move charge from anions to cations, so they compare only between sites with like neighbours, and to about 0.03 electron. In our tests such counts followed large changes of a gradient, but not always those of about 10%.", "At Mg1, Mg2, Mg3 and Ge, a coarser mesh of k-points may change the gradient by up to a quarter, or by 0.04 × 10²¹ V/m² where it is small.", "At Mg3 the asymmetry comes out as 0.00, and 25Mg's coupling and highest NQR line as 0.049 and 0.015 MHz. Only Vzz is given as a value, and it shows only that the gradient is near zero, since in a metal so small a one may be mostly the k-mesh's noise."]}, "run_times": {"this_property": ["Our DFT code, r²SCAN single point with electric field gradients (10 atoms, 2,166 k-points): 14 s on 16 vCPUs (AMD EPYC).", "Our DFT code, r²SCAN single point with electric field gradients (10 atoms, 1,024 k-points): 29 s on 4 vCPUs (AMD EPYC).", "Our DFT code, r²SCAN single point (10 atoms, 512 k-points): 26 s on 4 vCPUs (AMD EPYC).", "Together these used 7.4 vCPU-minutes."]}}